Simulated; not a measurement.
{"formula": "CaWO4", "space_group": "I4_1/a", "property": "spin–orbit splittings at the band edges", "method": {"name": "r²SCAN with spin–orbit coupling", "program": "dft", "known_error": "In our tests on 11 semiconductors with no atom heavier than tellurium, r²SCAN's split-off energies were typically 5% under the measured ones (in Carrier and Wei, arXiv:cond-mat/0403409), while its gaps are usually too narrow, and its spin splittings have had only one test against measurement (Sakano et al., arXiv:1205.3005)."}, "notes": ["The bands, and so the gap, were made self-consistent with spin–orbit coupling, with no atom moved.", "The crystal has an inversion, which with time reversal keeps every level twofold, so no band's spins are split.", "The remaining notes are on the crystal's structure and ground state.", "In a wide-gap oxide of Ti, V, Nb, Ta, Mo or W, the gap in r²SCAN is typically 0 to 15% below the measured edge of absorption, by our tests."], "values": {"r²SCAN_gap_without_the_coupling_eV": 4.6, "r²SCAN_gap_with_the_coupling_eV": 4.56, "valence_top_at": "Γ", "conduction_bottom_at": "Γ", "valence_spin_splitting_meV": 0, "valence_spin_splitting_coefficient_α_eV_Å": 0, "conduction_spin_splitting_meV": 0, "conduction_spin_splitting_coefficient_α_eV_Å": 0}, "structure": {"origin_choice": 2, "cell": {"a": 5.241, "c": 11.345}, "sites": [["Ca", "4a", 0, 0.25, 0.125], ["W", "4b", 0, 0.25, 0.625], ["O", "16f", 0.1539, 0.0086, 0.7109]], "relaxed_in": "r²SCAN", "starting_structure": "a measured one from the Crystallography Open Database"}, "ground_state": {"method": "r²SCAN", "program": "dft", "energy_above_hull_meV_per_atom": 0, "magnetic_order": "none"}, "notes_on_the_results": {"notes": ["Without the coupling, neither edge is a threefold level that lies clear of the other bands, so no split-off energy is given.", "The remaining notes are on the crystal's structure and ground state.", "An estimate puts this formula's other structure higher. It rests on a stored DFT result in the DFT code's r²SCAN+rVV10, shifted by a fit to the scale of the DFT code's r²SCAN. Only the shift depends on a structure that a learned potential relaxed."]}, "run_times": {"this_property": ["r²SCAN+SOC single point with band energies (12 atoms, 75 k-points, with a search for the band edges): 35 s on 16 vCPUs (Intel Xeon)."]}}